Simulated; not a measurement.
{"formula": "Mg3WRh4", "space_group": "P4/mmm", "property": "Bader charges", "method": {"name": "r²SCAN, with Bader's analysis of the density", "program": "our DFT code", "known_error": "In our tests on over 100 crystals, our DFT code's and VASP's mean charges of an element differed by 0.01 e in the median, and by about 0.3 e at most, in perchlorates, where our DFT code's match a calculation with all the electrons."}, "notes": ["Sites are numbered by element in the order of the structure's list, and are given only where an element's atoms differ by 0.05 e or more.", "A Bader charge is not an oxidation state: in a salt it's usually smaller, and in an alloy it also counts how the atoms share the space.", "Our own script averages the atoms' charges, and gives any maximum of the density on a bond between two like atoms of a non-metal or metalloid to those atoms.", "Electrons between the atoms, as in an electride, count as an atom's unless the density has a maximum there.", "The values leave out spin–orbit coupling."], "caution": "The crystal's structure or ground state is in some doubt; see the notes after the results.", "structure": {"cell": {"a": 3.009, "c": 12.941}, "sites": [["Mg", "1a", 0, 0, 0], ["Mg", "2g", 0, 0, 0.2419], ["W", "1b", 0, 0, 0.5], ["Rh", "2h", 0.5, 0.5, 0.1223], ["Rh", "2h", 0.5, 0.5, 0.3735]], "relaxed_in": "r²SCAN", "starting_structure": "a calculated one from the Alexandria database"}, "values": {"mean_charges_e": {"Mg": 1.58, "W": 0.84, "Rh": -1.4}, "charges_of_unlike_sites_e": {"Rh1": -1.64, "Rh2": -1.15}, "mean_basin_volumes_Å3": {"Mg": 5.0, "W": 14.4, "Rh": 21.9}}, "ground_state": {"method": "r²SCAN", "program": "our DFT code", "energy_above_hull_meV_per_atom": 99, "magnetic_order": "none"}, "notes_on_the_results": {"notes": ["The remaining notes are on the crystal's structure and ground state.", "Another structure of this formula, one built by analogy with a form of Mg₃Rh₄As, in space group I4/mmm, lies 90 meV per atom below the crystal."]}, "run_times": {"this_property": ["Our DFT code, r²SCAN single point with Bader charges (8 atoms, 768 k-points): 34 s on 4 vCPUs (Intel Xeon)."]}}